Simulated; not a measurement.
{"formula": "KAg2FeV2O8", "space_group": "P-3", "property": "electronic permittivity and Born charges", "method": {"name": "HSE06 perturbation theory, with the ions held, on the structure from r²SCAN+U (U = 2.5 eV on Fe and 1 eV on V), in its magnetic order and averaged over that order's domains", "program": "dft", "known_error": "In our tests of HSE06 on 15 magnetic insulators, beside four in which it gave no value or didn't finish, the electronic permittivity was typically 6% from the measured one, and no crystal's mean error was much over 10%, except in two compounds of Eu, whose values were 20 and 51% too high."}, "notes": ["The indices and the reflectance, at normal incidence, hold well below the gap and above the vibrations, and the polarisability is by Clausius and Mossotti's relation. A single permittivity is a mean over directions, and the single index and the reflectance follow from the mean electronic permittivity. The principal indices are listed lowest first, and the birefringence is their spread.", "Tensors have x along a and y in the plane of a and b, and a Born tensor is that of the atom at its site's listed position, with a row for each direction of the field. An element's sites are numbered in the structure's order.", "The structure's stability wasn't tested in HSE06.", "The remaining notes are on the crystal's structure and ground state.", "In our tests on oxides, the gap in r²SCAN with a U missed measured ones by 0.5 eV on average, and was about as often too wide as too narrow.", "r²SCAN+U can choose the wrong magnetic order, or give one to a crystal that really has none."], "structure": {"cell": {"a": 5.471, "c": 7.291}, "sites": [["K", "1a", 0, 0, 0], ["Ag", "2d", "1/3", "2/3", 0.2806], ["Fe", "1b", 0, 0, 0.5], ["V", "2d", "1/3", "2/3", 0.7365], ["O", "2d", "1/3", "2/3", 0.9629], ["O", "6g", 0.0824, 0.3308, 0.6614]], "relaxed_in": "r²SCAN+U (U = 2.5 eV on Fe and 1 eV on V)", "starting_structure": "a calculated one from the Materials Project"}, "values": {"electronic_permittivity": 4.4, "refractive_index": 2.1, "principal_refractive_indices": [2.079, 2.105, 2.105], "birefringence": 0.027, "reflectance_below_the_gap": 0.125, "electronic_polarisability_Å3_per_formula_unit": 24.0, "electronic_permittivity_tensor": [[4.43, 0, 0], [0, 4.43, 0], [0, 0, 4.32]], "born_charges_e": [{"site": "K", "mean": 1.27, "tensor": [[1.26, 0.04, 0], [-0.04, 1.26, 0], [0, 0, 1.29]]}, {"site": "Ag", "mean": 1.25, "tensor": [[1.21, -0.13, 0], [0.13, 1.21, 0], [0, 0, 1.32]]}, {"site": "Fe", "mean": 5.04, "tensor": [[5.32, 0.8, 0], [-0.8, 5.32, 0], [0, 0, 4.46]]}, {"site": "V", "mean": 4.41, "tensor": [[4.54, -0.16, 0], [0.16, 4.54, 0], [0, 0, 4.15]]}, {"site": "O1", "mean": -1.72, "tensor": [[-0.78, 0.04, 0], [-0.04, -0.78, 0], [0, 0, -3.62]]}, {"site": "O2", "mean": -2.36, "tensor": [[-1.62, -0.51, -0.04], [-0.39, -3.89, -1.28], [0, -1.2, -1.58]]}]}, "ground_state": {"method": "r²SCAN+U", "program": "dft", "energy_above_hull_meV_per_atom": 0, "magnetic_order": "antiferromagnetic"}, "run_times": {"this_property": ["HSE06 single point (28 atoms, 12 k-points, spin-polarised): 79 s on 16 vCPUs (Intel Xeon).", "HSE06 DFPT permittivity and Born charges with their ground state (28 atoms, 12 k-points, further k-points of its own for the field's response, spin-polarised): 19 min on 32 vCPUs (Intel Xeon).", "Together these used 11 vCPU-hours."]}}